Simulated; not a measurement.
{"formula": "FeBr2", "space_group": "C2/m", "property": "the electronic permittivity and Born charges in a chosen functional, on the same structure", "method": {"name": "the electrons' response, starting from the crystal as relaxed in r²SCAN+U+rVV10 (U = 2.5 eV on Fe)", "program": "our DFT code", "settings": {"functional": "hse06"}, "run_in": "HSE06", "as_run": ["Our DFT code calculated the response to a field by perturbation theory in HSE06, on the structure from r²SCAN+U+rVV10, in its magnetic order."], "by_quantity": ["birefringence: HSE06, on the structure from r²SCAN+U+rVV10, of the electrons alone, at long wavelengths; in size", "electronic permittivity: HSE06, on the structure from r²SCAN+U+rVV10", "refractive index: HSE06, on the structure from r²SCAN+U+rVV10, of the electrons alone, at long wavelengths"], "in_general": "Perturbation theory in the chosen functional, with no U, gives the electrons' response to a uniform field, with local fields and exchange and correlation. The structure and magnetic order stay the ground state's, so a difference between functionals is the electrons' alone. Against about 20 crystals' measurements, the mean permittivity in PBEsol was typically 10% high, in r²SCAN 4% high and in HSE06 2% off, more at narrow gaps. Our DFT code, or in a repeat VASP, gives the permittivity and the Born charges, and our own scripts impose the crystal's symmetry and the charges' sum rule, and take square roots for the indices."}, "structure": {"cell": {"a": 6.597, "b": 3.729, "c": 6.22, "beta": 90.11}, "sites": [["Fe", "2a", 0, 0, 0], ["Br", "4i", 0.3339, 0, 0.7597]], "relaxed_in": "r²SCAN+U+rVV10 (U = 2.5 eV on Fe)", "starting_structure": "a measured one from the Crystallography Open Database"}, "values": {"electronic_permittivity_in_HSE06": 3.93, "refractive_index_in_HSE06": 1.981, "birefringence_in_HSE06": 0.225}, "notes_on_the_results": {"notes": ["Our DFT code calculated the response to a field by perturbation theory in HSE06, on the structure from r²SCAN+U+rVV10, in its magnetic order.", "Electronic permittivity ε∞, with the ions held: 4.27 along b, and from 3.39 to 4.12 in the plane of a and c, with a mean of 3.93. Well below the gap and above the vibrations, the mean gives a refractive index of 1.981, and the birefringence is 0.225. Light that passes straight through the layers has indices of 2.029 and 2.067, which differ by 0.038.", "Born charges in e, as means over directions: Fe +2.15 (principal values +1.36, +2.40 and +2.68), Br −1.07 (principal values −1.34, −1.20 and −0.68)."]}, "run_times": {"this_calculation": ["Our DFT code, HSE06 single point (6 atoms, 30 k-points, spin-polarised): 62 s on 16 vCPUs (AMD EPYC).", "Our DFT code, HSE06 DFPT permittivity and Born charges with their ground state (6 atoms, 30 k-points, spin-polarised): 8.3 min on 16 vCPUs (AMD EPYC).", "Our DFT code, HSE06 DFPT permittivity and Born charges with their ground state (6 atoms, 128 k-points, 128-point k-mesh for the field's response in a reduced basis, 480-point k-mesh for the sum of the electric susceptibility, 48-point k-mesh for the exact exchange in that response, spin-polarised): 40 min on 32 vCPUs (AMD EPYC).", "Our DFT code, PBEsol+U single point, 5 runs (6 atoms, spin-polarised): from 4 s (60 k-points) to 26 s (240 k-points) on 4 vCPUs, summing to 47 s.", "Our DFT code, PBEsol+U search for the lowest filling of the orbitals, 2 runs (6 atoms, 16 k-points, spin-polarised, light settings): 4 to 6 s each on 4 vCPUs.", "Our DFT code, PBEsol+U single point with band energies (6 atoms, 240 k-points, bands at 136 k-points, spin-polarised): 12 s on 16 vCPUs (AMD EPYC).", "Our DFT code, PBEsol+U single point with band energies (6 atoms, 240 k-points, bands at 33 k-points, spin-polarised): 9 s on 4 vCPUs (AMD EPYC).", "Our DFT code, PBEsol+U DFPT permittivity and Born charges with their ground state (6 atoms, 30 k-points, spin-polarised): 27 s on 4 vCPUs (AMD EPYC).", "Our DFT code, PBEsol+U DFPT permittivity and Born charges with their ground state (6 atoms, 98 k-points, 128-point k-mesh for the field's response in a reduced basis, 576-point k-mesh for the sum of the electric susceptibility, spin-polarised): 99 s on 16 vCPUs (Intel Xeon).", "Together these used 24 vCPU-hours."]}}